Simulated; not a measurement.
{"formula": "Pt3Cu12Au", "space_group": "P4/mmm", "property": "plasma frequency and Fermi velocity", "method": {"name": "r²SCAN", "program": "The DFT code and BoltzTraP2 26.3.1", "known_error": "In our tests on 28 metals, its plasma frequencies missed the measured ones by 13% in the median and were mostly too high, most of all in the magnets Fe and FeSn, at 1.7 and 2.6 times the measured."}, "notes": ["BoltzTraP2 interpolated the bands from 1708 irreducible k-points. The sums over the Fermi surface are at 300 K, without spin–orbit coupling. The plasma frequency is Drude's, unscreened. All electrons are taken to have one mean free path λ, which isn't calculated. Correlations that make electrons heavier are left out."], "structure": {"cell": {"a": 3.696, "c": 14.787}, "sites": [["Pt", "1a", 0, 0, 0], ["Pt", "2g", 0, 0, 0.2484], ["Cu", "1c", 0.5, 0.5, 0], ["Cu", "1d", 0.5, 0.5, 0.5], ["Cu", "2h", 0.5, 0.5, 0.2479], ["Cu", "4i", 0, 0.5, 0.124], ["Cu", "4i", 0, 0.5, 0.3718], ["Au", "1b", 0, 0, 0.5]], "relaxed_in": "r²SCAN", "starting_structure": "a calculated one from the Alexandria database"}, "values": {"plasma_frequency_eV": 6.16, "rms_fermi_velocity_1e5_m_per_s": 7.94, "resistivity_times_mean_free_path_1e-16_ohm_m2": 11.0, "lowest_plasma_frequency_eV": 5.99, "highest_plasma_frequency_eV": 6.24, "resistivity_times_mean_free_path_along_best_axis_1e-16_ohm_m2": 10.7, "resistivity_times_mean_free_path_along_worst_axis_1e-16_ohm_m2": 11.7}, "ground_state": {"method": "r²SCAN", "program": "dft", "energy_above_hull_meV_per_atom": 0, "magnetic_order": "none"}, "notes_on_the_results": {"notes": ["The plasma frequency is 6.24 eV in the ab plane and 5.99 along c, with a root mean square of 6.16. On their own k-mesh, these sums have 0.29 states per eV and atom at the Fermi level.", "The resistivity times λ is 10.7 × 10⁻¹⁶ Ω m² in the ab plane and 11.7 along c, with a harmonic mean of 11.0."]}, "run_times": {"this_property": ["r²SCAN single point with band energies, 13 runs (16 atoms, 256 k-points): from 16 s (bands at 110 k-points) to 81 s (bands at 427 k-points) on 16 vCPUs (Intel Xeon), summing to 11 min.", "BoltzTraP2, band interpolation and Boltzmann transport, 5 runs (16 atoms, 11 bands): from 13 s (110 irreducible k-points) to 51 s (1,708 irreducible k-points) on 4 vCPUs (AMD EPYC), summing to 2.0 min.", "Together these used 3.2 vCPU-hours."]}}